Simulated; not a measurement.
{"formula": "Hg2ReO5", "space_group": "P-1", "property": "relaxed structure and formation energy", "method": {"name": "r²SCAN+rVV10", "program": "our DFT code", "known_error": "On layered crystals in our tests, it missed measured formation enthalpies by 0.08 eV per atom and volumes by 1.9% on average. Its competing phases and elements may have used any of our builds. Put on one zero, their energies agreed within 0.13 meV per atom in nine of ten, but about one magnetic run in fifty ended in another state."}, "notes": ["The values with spin–orbit coupling rest on a further run, with no atom moved. All the others leave it out. In our tests on six compounds, our DFT code and VASP differed by 0.01 eV per atom on average in the coupling's effect on the formation energy.", "The hull is built from a list of measured and predicted phases of these elements, in the same method. Most of those were relaxed by a learned potential and then loosely by DFT, which in a few left the potential's cell as it was.", "In our tests the cohesive energies of 22 transition metals missed by 0.4 eV per atom on average, and a compound carries its elements' errors in proportion.", "A label such as Hg1 counts that element's sites, in the structure's order.", "The formation energy is relative to solid Hg, hcp Re and O₂ molecules.", "Our list of phases has no other structure of this formula, so none was compared.", "The gap in r²SCAN+rVV10 is typically 20 to 30% too narrow, by our tests."], "values": {"formation_energy_eV_per_atom": -1.189, "energy_above_hull_meV_per_atom": 6, "cohesive_energy_eV_per_atom": 4.16, "band_gap_eV": 1.68, "gap_is_direct": false, "least_direct_gap_eV": 1.86, "density_g_per_cm3": 7.99, "volume_Å3_per_atom": 17.33, "magnetic_order": "none", "formation_energy_with_spin_orbit_eV_per_atom": -1.176, "band_gap_with_spin_orbit_eV": 1.68, "least_direct_gap_with_spin_orbit_eV": 1.86, "dimensions_of_bonding": 2, "is_polar": false, "nearest_neighbours_Å": {"Re–O": 1.72, "Hg–O": 2.03}, "neighbours": {"Hg1": "6 O (2 at 2.05, 2 at 2.62 and 2 at 2.65 Å, the nearest two 180° apart)", "Hg2": "6 O (2 at 2.03, 2 at 2.71 and 2 at 2.80 Å, the nearest two 180° apart)", "Hg3": "3 O (1 at 2.15, 1 at 2.62 and 1 at 2.76 Å) and 1 Hg at 2.54 Å [HgO₃, with angles of 69, 84 and 94°; 1 more O at 2.92 Å]", "Hg4": "5 O (2 at 2.03 to 2.04 and 3 at 2.65 to 2.75 Å, the nearest two 171° apart) [1 more O at 3.19 Å]", "Hg5": "4 O (1 at 2.15 and 3 at 2.65 to 2.87 Å) and 1 Hg at 2.54 Å [HgO₄, all to one side, with angles of 71 to 138°; 1 more O at 3.03 Å]", "Re1 and Re2": "4 O at 1.72 to 1.74 Å [ReO₄ tetrahedron]", "O1 and O5": "3 Hg at 2.03 to 2.15 Å", "O2, O3, O7, O8 and O10": "1 Re at 1.73 to 1.74 Å and 2 Hg at 2.62 to 2.87 Å", "O4 and O9": "1 Re at 1.72 to 1.73 Å and 1 Hg at 2.62 to 2.78 Å (Re–O–Hg 118 to 128°)", "O6": "1 Re at 1.72 Å"}, "shortest_distances_of_other_pairs_Å": {"Hg–Re": 3.81}, "lowest_mixture_of_other_formulas": [{"formula": "Hg4Re2O11", "space_group": "P2_1/c", "share_of_atoms": 0.425, "formation_energy_eV_per_atom": -1.161, "structure_is_from": "OQMD"}, {"formula": "Hg5Re2O10", "space_group": "P2_1/c", "share_of_atoms": 0.425, "formation_energy_eV_per_atom": -1.149, "structure_is_from": "the Materials Project"}, {"formula": "HgReO4", "space_group": "P2_1/c", "share_of_atoms": 0.15, "formation_energy_eV_per_atom": -1.426, "structure_is_from": "the Materials Project"}], "energy_above_that_mixture_meV_per_atom": 6}, "structure": {"cell": {"a": 7.762, "b": 8.936, "c": 8.973, "alpha": 113.8, "beta": 90.5, "gamma": 101.75}, "sites": [["Hg", "1a", 0, 0, 0], ["Hg", "1e", 0.5, 0.5, 0], ["Hg", "2i", 0.1239, 0.0669, 0.3891], ["Hg", "2i", 0.1485, 0.6868, 0.0304], ["Hg", "2i", 0.1986, 0.3024, 0.6745], ["Re", "2i", 0.2215, 0.5007, 0.3579], ["Re", "2i", 0.4085, 0.9626, 0.7668], ["O", "2i", 0.0257, 0.8777, 0.1469], ["O", "2i", 0.113, 0.6175, 0.2905], ["O", "2i", 0.1225, 0.2897, 0.2482], ["O", "2i", 0.207, 0.5526, 0.5639], ["O", "2i", 0.2434, 0.4754, 0.9282], ["O", "2i", 0.247, 0.9118, 0.6106], ["O", "2i", 0.3113, 0.9271, 0.9273], ["O", "2i", 0.4399, 0.5373, 0.3193], ["O", "2i", 0.4378, 0.1573, 0.3049], ["O", "2i", 0.4898, 0.8259, 0.1696]], "relaxed_in": "r²SCAN+rVV10", "before_relaxation": {"source": "a calculated one from the Materials Project", "space_group": "P-1", "cell": {"a": 7.951, "b": 9.068, "c": 9.104, "alpha": 114.25, "beta": 90.45, "gamma": 102.06}, "sites": [["Hg", "1a", 0, 0, 0], ["Hg", "1e", 0.5, 0.5, 0], ["Hg", "2i", 0.1267, 0.0722, 0.3909], ["Hg", "2i", 0.157, 0.6927, 0.0334], ["Hg", "2i", 0.1946, 0.3083, 0.6766], ["Re", "2i", 0.2202, 0.4987, 0.3522], ["Re", "2i", 0.405, 0.9604, 0.7559], ["O", "2i", 0.0345, 0.882, 0.1478], ["O", "2i", 0.1015, 0.6011, 0.2785], ["O", "2i", 0.134, 0.2848, 0.248], ["O", "2i", 0.2073, 0.5562, 0.5583], ["O", "2i", 0.2479, 0.4805, 0.9293], ["O", "2i", 0.2586, 0.9142, 0.5916], ["O", "2i", 0.2965, 0.9149, 0.9044], ["O", "2i", 0.4344, 0.5455, 0.3149], ["O", "2i", 0.4376, 0.1526, 0.3074], ["O", "2i", 0.4955, 0.8269, 0.1645]]}}, "notes_on_the_results": {"notes": ["DFT reaches this structure both by itself and after a learned potential has taken the relaxation's first steps. No distortion of lower symmetry was looked for, except any that an order of spins or orbitals brings, so the crystal may be unstable against one.", "Through its 3 to 6 O, each Hg shares edges with 1 to 4 Hg, and corners with 0 to 3 Hg (Hg–O–Hg 91 to 126°) and 2 to 4 Re. Through its 4 O, Re1 shares corners with 7 Hg. Through its 4 O, Re2 shares corners with 5 Hg.", "The strongest bonds, judged by their lengths, form layers and separate ReO₄ groups, and the shortest contact between those is Hg–O at 2.62 Å.", "The relaxed crystal is itself among the listed phases, one from the Materials Project, and the Materials Project or the COD lists a sample in its space group.", "No moments survive from a start with parallel spins.", "The band gap is indirect, from the zone-boundary point k = (0.5, −0.5, 0.5) to the zone-boundary point k = (0, 0, 0.5). The least direct gap lies at the zone-boundary point k = (0, 0, 0.5). Here k is in the reciprocal axes of the conventional cell."]}, "run_times": {"relaxation_and_ground_state": ["The learned potential PET-MAD, first guess at the structure, which DFT may not use (32 atoms): 16 s on 4 vCPUs (AMD EPYC).", "Our DFT code, r²SCAN+rVV10 single point, 3 runs (32 atoms): from 9 s (12 k-points) to 17 s (18 k-points, spin-polarised) on 16 vCPUs (AMD EPYC), summing to 42 s.", "Our DFT code, r²SCAN+rVV10 relaxation, 4 runs (32 atoms): from 11 s (12 k-points, 3 steps) to 31 s (80 k-points, 2 steps) on 16 vCPUs (AMD EPYC), summing to 88 s.", "Our DFT code, r²SCAN+rVV10 single point with band energies, 2 runs (32 atoms, 18 k-points): 25 s (bands at 29 k-points) and 35 s (bands at 107 k-points) on 16 vCPUs (AMD EPYC).", "Our DFT code, r²SCAN+rVV10+SOC single point with band energies (32 atoms, 12 k-points, bands at 12 k-points): 40 s on 16 vCPUs (AMD EPYC).", "Together these used 62 vCPU-minutes."]}}